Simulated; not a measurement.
{"formula": "BaPb2(CO3)2F2", "space_group": "R-3m", "property": "surface energy and band edges", "of": {"face": "(1 0 -1 1)", "termination": "Pb, with O (out of 3 O) at 0.29 Å, F at 0.42 Å, C at 1.56 Å, 2 O (out of 3 O) at 2.18 Å and Ba at 3.44 Å beneath it as cut"}, "method": {"name": "r²SCAN+rVV10 on a slab, with HSE06 for the band edges that are marked so", "program": "dft", "known_error": "In our tests on ten faces, ionisation energies were on average 0.4 eV off in HSE06 and 0.8 in r²SCAN, and up to 1.1 and 1.7 too low (MgO), and seven faces' affinities 0.3 and 0.4 eV off on average, and up to 0.9 and 1.2; the surface energy is untested."}, "notes": ["The band edges are the crystal's own, and leave out the face's states in the gap.", "Layers, chains or molecules can stay where the learned potential left them, with forces under the limit, so the outer atoms' moves are unsure.", "The cut isn't flat, but goes round some atoms.", "The cut breaks 9.9 Ba–F (3.02 Å), 9.9 Pb–O (2.63 Å) and 4.9 Ba–O (2.82 Å) bonds per nm², for the two new faces together.", "The slab is bare and stoichiometric. A learned potential (PET-OMat) chose its cut and starting positions, from which r²SCAN+rVV10 relaxed it, with its middle held. A reconstruction may have been missed.", "The remaining notes are on the crystal's structure and ground state.", "The gap in r²SCAN+rVV10 is typically 20 to 30% too narrow, by our tests.", "With spin–orbit coupling a gap in r²SCAN+rVV10 is usually too narrow, so it needn't be nearer the real one than the gap without."], "caution": "Some of these results are doubtful; see the notes after them.", "structure": {"cell": {"a": 5.149, "c": 23.158}, "sites": [["Ba", "3a", 0, 0, 0], ["Pb", "6c", 0, 0, 0.2149], ["C", "6c", 0, 0, 0.4299], ["O", "18h", 0.1442, 0.8558, 0.5691], ["F", "6c", 0, 0, 0.3106]], "relaxed_in": "r²SCAN+rVV10", "starting_structure": "a measured one from the Crystallography Open Database", "slab": {"atoms": 65, "thickness_A": 21.9, "surface_cell": {"a": 5.15, "b": 8.27, "gamma": 108.1}}}, "values": {"surface_energy_J_per_m2": 0.62, "ionisation_energy_eV": 5.66, "electron_affinity_eV": 0.97, "ionisation_energy_hse06_eV": 6.09, "electron_affinity_hse06_eV": 0.66, "gap_at_face_eV": 4.05, "filled_surface_states_above_valence_top_eV": 0.16, "empty_surface_states_below_conduction_bottom_eV": 0.48, "tensile_surface_stress_averaged_over_directions_N_per_m": 0.6, "outer_atoms_move_out_from_slab_middle_A": {"Pb": -0.27}}, "ground_state": {"method": "r²SCAN+rVV10", "program": "dft", "energy_above_hull_meV_per_atom": 0, "magnetic_order": "none"}, "notes_on_the_results": {"notes": ["The lowest of the face's empty states lies only 1.45 eV under the vacuum level, and so may reach well outside the face.", "The values leave out spin–orbit coupling, which takes the crystal's gap from 4.69 to 4.29 eV, and can move both band edges."]}, "run_times": {"this_property": ["The learned potential PET-OMat, first guess at the structure, which DFT may not use (13 atoms): 10 s on 4 vCPUs (Intel Xeon).", "The learned potential PET-OMat, screening and relaxations of candidate slabs, 3 runs (at most 128 atoms): from 2.1 min (1 face) to 4.8 min (12 faces) on 16 vCPUs (AMD EPYC), summing to 9.1 min.", "r²SCAN+rVV10 relaxation in a fixed cell, 6 runs (cell with vacuum): from 11 s (26 atoms, 16 k-points, 5 steps) to 76 s (65 atoms, 8 k-points, 9 steps) on 16 vCPUs (Intel Xeon), summing to 3.7 min.", "r²SCAN+rVV10 single point, 6 runs: from 6 s (13 atoms, 4×4×4 k-mesh) to 26 s (39 atoms, 16 k-points, cell with vacuum) on 4 vCPUs (Intel Xeon), summing to 78 s.", "r²SCAN+rVV10 single point, 6 runs (cell with vacuum): from 11 s (39 atoms, 6 k-points) to 31 s (65 atoms, 12 k-points) on 16 vCPUs (Intel Xeon), summing to 2.2 min.", "r²SCAN+rVV10 single point with band energies, 3 runs (cell with vacuum): from 13 s (39 atoms, 16 k-points, bands at 12 k-points) to 70 s (65 atoms, 12 k-points, bands at 22 k-points) on 16 vCPUs (Intel Xeon), summing to 2.5 min.", "r²SCAN+rVV10 single point with band energies, 2 runs (13 atoms, bands at 1 k-point): 7 s (32 k-points) and 7 s (49 k-points) on 4 vCPUs (Intel Xeon).", "HSE06 single point with band energies (13 atoms, 32 k-points, bands at 4 k-points): 13 s on 16 vCPUs (AMD EPYC).", "HSE06 single point, 3 runs (cell with vacuum): from 20 s (26 atoms, 9 k-points) to 76 s (39 atoms, 9 k-points) on 16 vCPUs (Intel Xeon), summing to 2.6 min.", "Together these used 5.5 vCPU-hours.", "These runs were for 3 cuts of its faces together."]}}